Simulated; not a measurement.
{"formula": "SrMg2AuSn", "space_group": "I4mm", "property": "optical response and colour of a metal", "method": {"name": "r²SCAN", "program": "dft", "known_error": "In our tests on 21 metals, its reflectance near 633 nm missed the measured one by 4 percentage points in the median, but by 19 to 28 in copper, TiN and AuAl₂, and in an earlier test by 38 in VN."}, "notes": ["The spectrum is that of independent particles, without local fields or spin–orbit coupling. The free electrons' damping isn't calculated, but taken as 0.1 eV. The transitions between bands are smeared by 0.1 eV, and their lifetimes, which would smooth peaks and dips, are left out.", "A reflectance is a flat surface's at normal incidence, and the colour is that of its mirror reflection in daylight. They and ε are means over polarisations. The film is free-standing and has that mean ε, and the sunlight is AM1.5G. The sphere is far smaller than the wavelength, and a value for a range is a mean over photon energy.", "r²SCAN puts the filled d bands of Au too high, so any transitions from them begin too low, in a true metal by some tenths of an eV.", "The lowest plasmon is taken as the first energy at which ε₁ rises through zero with an ε₂ under 2, or under 5 if that zero is sharp. The strongest peak of energy loss can lie far higher. Over 8 eV ε₁ often grazes zero, so the plasmon can be many eV wide, and another zero could have counted. Its energy hasn't been tested against measurement."], "values": {"unscreened_plasma_energy_of_free_electrons_eV": 4.66, "least_unscreened_plasma_energy_over_polarisations_eV": 3.93, "polarisation_of_plasmon_and_onset": "along c", "lowest_plasmon_eV": 10.97, "interband_onset_eV": null, "reflectance_percent": {"450 nm": 58, "550 nm": 62, "633 nm": 57, "650 nm": 56}, "permittivity_at_633_nm": {"ε1": 0.9, "ε2": 24}, "interband_ε2": {"0.5 eV": 32, "0.75 eV": 14, "1 eV": 9.8, "1.25 eV": 12, "1.5 eV": 18, "2 eV": 23, "3 eV": 8.4, "5 eV": 5.3}, "colour_CIELAB": {"L*": 82, "a*": -4, "b*": 2, "C*": 5}, "sunlight_absorbed_by_an_opaque_piece_percent": 44, "daylight_through_a_10_nm_film_percent": 22, "width_of_hyperbolic_range_eV": 0.0, "absorption_of_a_small_sphere_in_water_um2_per_um3": {"400 to 700 nm": 18, "700 to 1350 nm": 6.7}, "mean_interband_ε2_from_800_to_2500_nm": 15}, "structure": {"cell": {"a": 4.602, "c": 12.138}, "sites": [["Sr", "2a", 0, 0, 0], ["Mg", "4b", 0, 0.5, 0.2479], ["Au", "2a", 0, 0, 0.622], ["Sn", "2a", 0, 0, 0.3948]], "relaxed_in": "r²SCAN", "starting_structure": "a calculated one from the Open Quantum Materials Database"}, "ground_state": {"method": "r²SCAN", "program": "dft", "energy_above_hull_meV_per_atom": 47, "magnetic_order": "none"}, "notes_on_the_results": {"notes": ["The free electrons' plasma energy is 4.66 eV (3.9 across c and 5.8 along c). The plasmon is given for light polarised along c, where the crystal conducts best. That polarisation's ε₁ first rises through zero at 1.35 eV, but with an ε₂ of 21 that is too damped to count as a plasmon. The lowest zero that is sharp, or has little loss, is the plasmon at 10.97 eV.", "Up to 8 eV, the mean ε₂ of the transitions between bands has local peaks of 34 at 0.4 eV, 24 at 2.0 eV and 9.2 at 3.6 eV. For light polarised along c, the ε₂ of the transitions between bands is already over 1 at 0.3 eV, the lowest energy that is looked at, so no onset is given. A clear window, in which it stays under 1 just above the plasmon, is looked for only where the plasmon lies under 5 eV.", "At 633 nm, by axis, ε is 6.5 + 24i across c and −10 + 25i along c. Depending on the polarisation, it reflects 53% across c and 66% along c, a contrast of 13 points.", "Between 0.5 and 5 eV, a small sphere of it in water absorbs with its most prominent peak at 3.23 eV, where its cross-section for each volume is 46 μm² per μm³ and ε is −1.7 + 6.4i for the polarisation that absorbs most. By 5 eV that cross-section has risen further, to 100. The sphere's plasmon needs ε₁ near −3.5 and a small ε₂.", "From 1.45 eV to 2.23 eV, ε₁ is negative for one polarisation and positive for another, and that is the widest of several such stretches. But to count as hyperbolic it has to be larger in size than ε₂ in both, and no such range is 0.05 eV wide. Within that stretch it comes nearest at 1.92 eV, where ε is 8.4 + 23i across c and −8.7 + 26i along c."]}, "run_times": {"this_property": ["r²SCAN single point with independent-particle optics (5 atoms, 512 k-points, 74 bands, k·p interpolation between the k-points): 58 s on 4 vCPUs (AMD EPYC)."]}}